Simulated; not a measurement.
{"formula": "HfZrZn2Al", "space_group": "Amm2", "property": "relaxed structure and formation energy", "method": {"name": "r²SCAN", "program": "dft", "known_error": "On alloys and other crystals with few anions or none in our tests, it missed measured formation enthalpies by 0.05 eV per atom and volumes by 1.5% on average. Its competing phases and elements may have used any of our builds. Put on one zero, their energies agreed within 0.13 meV per atom in nine of ten, but about one magnetic run in fifty ended in another state."}, "notes": ["A learned potential took the relaxation's first steps, and DFT finished it. No distortion of lower symmetry was looked for, except any that an order of spins or orbitals brings, so the crystal may be unstable against one.", "The values with spin–orbit coupling rest on a further run, with no atom moved. All the others leave it out.", "The hull is built from a list of measured and predicted phases of these elements, in the same method. Most of those were relaxed by a learned potential and then loosely by DFT, which in a few left the potential's cell as it was.", "In our tests the cohesive energies of 22 transition metals missed by 0.4 eV per atom on average, and a compound carries its elements' errors in proportion.", "The states at the Fermi level are averaged over about 0.1 eV.", "A label such as Zn1 counts that element's sites, in the structure's order.", "Our list of phases has no other structure of this formula, so none was compared."], "values": {"formation_energy_eV_per_atom": -0.383, "energy_above_hull_meV_per_atom": 36, "cohesive_energy_eV_per_atom": 4.1, "band_gap_eV": 0.0, "states_at_fermi_level_per_eV_per_atom": 0.41, "unenhanced_sommerfeld_coefficient_mJ_per_K2_per_mol_of_atoms": 0.97, "density_g_per_cm3": 8.1, "volume_Å3_per_atom": 17.52, "magnetic_order": "none", "formation_energy_with_spin_orbit_eV_per_atom": -0.383, "band_gap_with_spin_orbit_eV": 0.0, "states_at_fermi_level_with_spin_orbit_per_eV_per_atom": 0.41, "dimensions_of_bonding": 3, "is_polar": true, "nearest_neighbours_Å": {"Zn–Zn": 2.5, "Zn–Al": 2.61, "Hf–Zn": 2.85, "Zr–Zn": 2.86}, "neighbours": {"Hf": "6 Zn (4 at 2.85 and 2 at 2.87 Å), 4 Al at 3.05 Å, 1 Zr at 3.09 Å and 2 Hf at 3.12 Å", "Zr": "6 Zn (4 at 2.86 and 2 at 2.90 Å), 4 Al at 3.06 Å, 1 Hf at 3.09 Å and 2 Zr at 3.12 Å", "Zn1": "4 Zn (2 at 2.50 and 2 at 3.12 Å), 1 Al at 2.61 Å, 4 Hf at 2.85 Å and 2 Zr at 2.90 Å", "Zn2": "4 Zn (2 at 2.50 and 2 at 3.12 Å), 1 Al at 2.67 Å, 4 Zr at 2.86 Å and 2 Hf at 2.87 Å", "Al": "2 Zn at 2.61 and 2.67 Å (180° apart), 4 Hf at 3.05 Å, 4 Zr at 3.06 Å and 2 Al at 3.12 Å [cuboctahedron]"}, "lowest_mixture_of_other_formulas": [{"formula": "ZrZn2", "space_group": "Fd-3m", "share_of_atoms": 0.48, "formation_energy_eV_per_atom": -0.374, "structure_is_from": "the Materials Project"}, {"formula": "Hf4Al3", "space_group": "P6/mmm", "share_of_atoms": 0.28, "formation_energy_eV_per_atom": -0.446, "structure_is_from": "the Materials Project"}, {"formula": "HfZnAl", "space_group": "Imma", "share_of_atoms": 0.12, "formation_energy_eV_per_atom": -0.435, "structure_is_from": "the Materials Project"}, {"formula": "ZrZnAl", "space_group": "Imma", "share_of_atoms": 0.12, "formation_energy_eV_per_atom": -0.517, "structure_is_by_analogy": true}], "energy_above_that_mixture_meV_per_atom": 36}, "structure": {"cell": {"a": 3.122, "b": 4.243, "c": 13.227}, "sites": [["Hf", "2a", 0, 0, 0], ["Zr", "2a", 0, 0, 0.2336], ["Zn", "2b", 0.5, 0, 0.4185], ["Zn", "2b", 0.5, 0, 0.8179], ["Al", "2b", 0.5, 0, 0.6161]], "relaxed_in": "r²SCAN", "before_relaxation": {"source": "a calculated one from the Open Quantum Materials Database", "space_group": "Amm2", "cell": {"a": 3.104, "b": 4.287, "c": 13.325}, "sites": [["Hf", "2a", 0, 0, 0], ["Zr", "2a", 0, 0, 0.2305], ["Zn", "2b", 0.5, 0, 0.4172], ["Zn", "2b", 0.5, 0, 0.8163], ["Al", "2b", 0.5, 0, 0.6149]]}}, "notes_on_the_results": {"notes": ["The formation energy is relative to hcp Hf, ω-Zr (lower in r²SCAN than its usual form), hcp Zn and fcc Al.", "No lower state came from starting with parallel or opposed spins."]}, "run_times": {"relaxation_and_ground_state": ["The learned potential PET-MAD, first guess at the structure, which DFT may not use (5 atoms): 12 s on 4 vCPUs (AMD EPYC).", "r²SCAN single point, 8 runs: from 9 s (5 atoms, 384 k-points, spin-polarised, light settings) to 18 s (10 atoms, 192 k-points, spin-polarised, light settings) on 4 vCPUs (AMD EPYC), summing to 1.8 min.", "r²SCAN single point, 2 runs (10 atoms, 192 k-points, spin-polarised, light settings): 14 to 17 s each on 16 vCPUs (AMD EPYC).", "r²SCAN relaxation (5 atoms, 432 k-points, 5 steps): 23 s on 4 vCPUs (AMD EPYC).", "r²SCAN single point with band energies (5 atoms, 486 k-points, bands at 415 k-points): 24 s on 4 vCPUs (AMD EPYC).", "r²SCAN single point with density of states (5 atoms, 256 k-points, 2,048-point k-mesh for the density of states): 21 s on 4 vCPUs (AMD EPYC).", "r²SCAN+SOC single point with density of states (5 atoms, 256 k-points, 2,048-point k-mesh for the density of states): 21 s on 16 vCPUs (AMD EPYC).", "Together these used 26 vCPU-minutes."]}}